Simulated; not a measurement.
{"formula": "KNd(SO4)2·H2O", "space_group": "P2_1/c", "property": "point defect", "of": {"defect": "Zr on Nd's site"}, "method": {"name": "r²SCAN supercell at one k-point, searched from several starting structures in PBEsol, corrected for its size, and set against HSE06's band edges", "program": "VASP 6.6.1, with our DFT code for the band edges and the permittivity, and pydefect 0.10.1 for the correction"}, "notes": ["Charges from +1 to −3 were calculated, in a supercell of 120 atoms whose images lie 10.5 Å apart. There, at one mean-value k-point, away from Γ, VASP relaxed 20 defect structures with PBEsol, and then, with r²SCAN, the best at each charge that the defect held. A relaxation stops, often at its first step in the second functional, once it is predicted to gain under 4 meV more in the first or 8 meV in the second, and that gain is counted. One that runs out of steps may have up to 50 meV left. The size correction (after Kumagai and Oba) uses a static permittivity of 6.6 to 8.0 by axis.", "Only the nearest neighbours are listed, so longer bonds may be left out.", "The remaining notes are on the crystal's structure and ground state.", "Nd is calculated as trivalent, with its 4f electrons held in the core, so their moment and levels are left out. Its PAW file is pslibrary's, regenerated with an added f projector that was set by agreement with VASP.", "The gap in r²SCAN is usually too narrow, but the 4f levels that are left out, above all Pr's and Tb's, can really lie inside a wide gap, and make the real one narrower still."], "caution": "Some of these results are doubtful; see the notes after them.", "structure": {"cell": {"a": 10.061, "b": 8.497, "c": 10.285, "beta": 118.18}, "sites": [["K", "4e", 0.2149, 0.1845, 0.1907], ["Nd", "4e", 0.2653, 0.6602, 0.0363], ["H", "4e", 0.2734, 0.5147, 0.4254], ["H", "4e", 0.4015, 0.4937, 0.5868], ["S", "4e", 0.0467, 0.6313, 0.1771], ["S", "4e", 0.4822, 0.687, 0.8923], ["O", "4e", 0.0483, 0.746, 0.0688], ["O", "4e", 0.0668, 0.7112, 0.3122], ["O", "4e", 0.0994, 0.049, 0.3868], ["O", "4e", 0.1743, 0.5211, 0.2113], ["O", "4e", 0.3027, 0.5412, 0.5278], ["O", "4e", 0.3329, 0.6082, 0.8333], ["O", "4e", 0.4036, 0.0831, 0.6128], ["O", "4e", 0.4671, 0.6742, 0.2983], ["O", "4e", 0.4755, 0.2634, 0.9555]], "relaxed_in": "r²SCAN", "starting_structure": "a calculated one from the Materials Project"}, "values": {"stable_charges": null, "transition_levels": null, "formation_energy_with_fermi_level_at_valence_band_top_eV": null, "formation_energy_with_fermi_level_in_mid_gap_eV": null}, "ground_state": {"method": "r²SCAN", "program": "our DFT code", "energy_above_hull_meV_per_atom": 2, "magnetic_order_without_4f_moments": "none"}, "notes_on_the_results": {"notes": ["The band edges are HSE06's, by our DFT code, 7.5 eV apart. Aligned by the mean electrostatic potential, HSE06's valence-band top lies 0.83 eV below r²SCAN's, and its conduction-band bottom 0.33 eV above r²SCAN's, whose gap is 6.37 eV with the supercell's settings. The 4f electrons of Nd are held in the core, so any band edge, level or trapping that they would bring is left out. Unless it is said below, a deep level stays put while those edges move, so its depth changes by that edge's shift.", "The defect's levels aren't settled, since at a charge of −2 and −3 a run didn't finish or didn't settle.", "The study goes on without counting those runs of the defect, so none of the numbers below is settled. As the Fermi level rises through the gap, the defect's charge goes from +1 to 0, then −1, then −2, then −3. (+1/0) lies 4.83 eV above the valence-band top and 2.70 eV below the conduction-band bottom. (0/−1) lies 4.91 eV above the valence-band top and 2.62 eV below the conduction-band bottom. (−1/−2) lies 6.14 eV above the valence-band top and 1.39 eV below the conduction-band bottom. (−2/−3) lies 7.30 eV above the valence-band top and 0.23 eV below the conduction-band bottom. A missing state could only deepen the donor level.", "At a charge of +1, it has 8 O at 2.10 to 2.46 Å, where Nd had 9 O at 2.41 to 2.65 Å (of which 1 O is now 3.42 Å away), and lies 0.3 Å off the site. At a charge of 0, with one unpaired electron and 95% of the atoms' spin on one Zr, it has 8 O at 2.21 to 2.42 Å, where Nd had 9 O at 2.41 to 2.65 Å (of which 1 O is now 3.47 Å away), and lies 0.3 Å off the site. At a charge of −1, it has 6 O at 1.80 to 2.53 Å, where Nd had 9 O at 2.41 to 2.65 Å (of which 3 O are now 3.31 to 3.82 Å away), and lies 1.0 Å off the site, and 3 O atoms have moved 1.0 to 1.4 Å off their sites. At a charge of −2, with one unpaired electron and 87% of the atoms' spin on one Zr, it has 5 O at 1.86 to 2.52 Å, where Nd had 9 O at 2.41 to 2.65 Å (of which 4 O are now 3.19 to 3.50 Å away), and lies 0.9 Å off the site, and 3 O atoms have moved 0.9 to 1.2 Å off their sites. At a charge of −3, it has 4 O at 1.80 to 2.53 Å, where Nd had 9 O at 2.41 to 2.65 Å (of which 5 O are now 3.38 to 4.35 Å away), and lies 1.6 Å off the site, and one O atom has moved 1.6 Å off its site.", "Formation energy, not settled: 1.25 eV with the Fermi level in mid-gap (−2.52 eV at the valence-band top and −1.92 eV at the conduction-band bottom), under the conditions of growth that favour the defect most, with chemical potentials, counted from the elements at 0 K, of −7.80 eV for Zr and −8.57 eV for Nd, in equilibrium with H₂ gas at 1000 K and 1 bar, solid H₂O from the Materials Project, solid KNd(SO₄)₂ from the Materials Project, solid ZrO₂ from the Materials Project, solid K₂SO₄ from the Materials Project and solid Zr(SO₄)₂·4H₂O (structure by analogy). Where the energy is below zero, the defect would form until it had moved the Fermi level. These energies put the crystal 2 meV per atom above its competing phases of other formulas, which is within the functional's error, so it is taken as level with them, which narrows the chemical potentials' range or fixes them.", "At a charge of 0 the defect can capture a hole from the valence-band top, which frees 4.83 eV. Its luminescence isn't settled, since its levels aren't, so these numbers are only for information. The atoms then move, by 2.6 amu^½ Å in mass-weighted distance, and give 1.15 eV to phonons, so the emission peaks at 3.68 eV. Of that relaxation, 0.44 eV is the correction for the cell's size, mostly for the ions' polarisation beyond it. The motion and its forces are only those within the cell. By the forces that set off that motion, the phonons' mean energy is 93 meV, and so the Huang–Rhys factor is 12. That makes the band 0.77 eV wide at half its height in the cold, and 0.79 eV at 300 K. The two states' parabolas cross 2.9 eV up, which is the classical barrier to capture without light. Any error in HSE06's gap passes into these energies.", "At a charge of −2 and −3 at least one starting structure didn't settle, or rearranged the whole cell, and is left out. Where Zr has a partly filled d or f shell, its levels are less sure, since r²SCAN misplaces such a shell. That near the conduction-band bottom, and at so high a charge, (−2/−3) may not lie in the gap at all, given the error of the correction for the cell's size."], "on_the_method": {"known_error": "Twenty donors' levels were 0.15 eV from measured ones on average, but the seven deeper than 0.1 eV were 0.4 off and the worst 1.4; formation energies were 0.5 eV off for Schottky and Frenkel pairs, nearly all in halides, and a like calculation of neutral oxygen vacancies was 0.8 eV off."}}, "run_times": {"this_property": ["Our DFT code, r²SCAN single point (60 atoms, 16 k-points): 17 s on 16 vCPUs (Intel Xeon).", "Our DFT code, HSE06 single point (60 atoms, 8 k-points): 2.2 min on 32 vCPUs (AMD EPYC).", "Our DFT code, r²SCAN single point with band energies (60 atoms, 36 k-points, bands at 4 k-points): 14 s on 16 vCPUs (AMD EPYC).", "Our DFT code, r²SCAN DFPT Γ-point phonons, permittivity and Born charges with their ground state (60 atoms, 16 k-points): 63 min on 16 vCPUs (AMD EPYC).", "pydefect, finite-size charge corrections, 20 runs: 2 to 4 s each on 4 vCPUs, summing to 49 s.", "Its runs, timed or not, include those on the perfect crystal, and any on an element, but not those behind its hull of competing phases."]}}